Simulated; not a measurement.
{"material": "PdAl with Zn on 1 of 12 Pd sites and Sn on 2 of 12 Al sites", "family": "alloyed compounds of solder joints and wire bonds", "design": {"compound": "PdAl", "pad_additive": "Zn", "pad_percent": 10, "solder_additive": "Sn", "solder_percent": 20}, "formula": "Pd11ZnAl10Sn2", "started_from": "a structure of the plain compound from a list of calculated crystals, which a learned potential may have relaxed", "space_group_of_that_start": "P2_13", "method": "r²SCAN, at 0 K, with the cell and atoms relaxed and without spin–orbit coupling", "check_against_measurements": {"summary": "For plain compounds the change of volume passed its check against diffraction, where differences between two missed by 1.6 percentage points (root mean square, 106 crystals), or 2.1 for those of Fe and Co (19). So did an additive's effect on it in alloys without Fe or Co, missing by 0.8 in 10 series. The heat was compared with calorimetry on 52 crystals, and on 11 additions, whose effects it missed by 3.7 kJ for each mole of atoms, against a bar of 2.5, and the energy above rivals is unchecked.", "properties": {"change of volume": {"bar": "missed, with an error in an additive's effect of 1.01 percentage points in alloys with Fe or Co, the only ones that missed, against a bar of 1 and 1.7 for predicting no change", "least_change_taken_as_resolved": "2.2 percentage points"}, "heat of reaction": {"bar": "missed, with an error in a change of 11 kJ for each mole of atoms, against a bar of 8 and 27 for predicting no change", "least_change_taken_as_resolved": "11.1 kJ/mol of atoms"}}}, "warnings": "The compound is in the lowest of the ordered structures that were tried, which isn't always the one that is known, and it may form only when hot or under pressure. Most measured compounds of Cu, Ni, Fe and Co give out more heat than is calculated, so a positive heat needn't mean that one doesn't form. The rivals are the elements and a list of binary compounds, calculated in the same way, with no solid solutions or ternary compounds. Phonons aren't tested.", "volume_change_on_forming_from_the_solid_elements_percent": -7.52, "heat_of_formation_kJ_per_mole_of_atoms": -73.55, "energy_above_its_rivals_kJ_per_mole_of_atoms": 6.57, "rivals_lowest_mixture_by_shares_of_the_atoms": {"Zn": 0.042, "PdAl": 0.833, "PdSn2": 0.125}, "largest_move_of_an_atom_on_relaxing_angstrom": 0.25, "largest_strain_of_the_cells_shape_percent": 0.5, "passes_the_test_of_stability": false, "test_of_stability": "On relaxing, no atom moves by over 0.6 Å and the cell's shape strains by at most 12%. The crystal also lies at most 5 kJ for each mole of atoms above its rivals, or, if the compound without additives already lies above its own rivals, at most 5 kJ more than that.", "volume_cubic_angstrom_per_atom": 15.136, "density_g_per_cm3": 7.968, "structure_before_relaxing": {"cell_angstrom": [[7.0076, 0.0, 0.0], [-3.5038, 6.0688, 0.0], [0.0, 0.0, 8.5826]], "symbols": ["Al", "Al", "Al", "Al", "Pd", "Pd", "Pd", "Pd", "Al", "Al", "Sn", "Sn", "Pd", "Pd", "Pd", "Pd", "Al", "Al", "Al", "Al", "Pd", "Pd", "Pd", "Zn"], "fractional_positions": [[0.12652, 0.56326, 0.71837], [0.60341, 0.39659, 0.0517], [0.5, 0.0, 0.84489], [0.43674, 0.37348, 0.71837], [0.1968, 0.0984, 0.9508], [0.73493, 0.26507, 0.61747], [0.83333, 0.66667, 0.81427], [0.9016, 0.3032, 0.9508], [0.79319, 0.89659, 0.0517], [0.27007, 0.72993, 0.38504], [0.16667, 0.33333, 0.17822], [0.10341, 0.70681, 0.0517], [0.86347, 0.43173, 0.28413], [0.4016, 0.5984, 0.9508], [0.5, 0.0, 0.1476], [0.56827, 0.63653, 0.28413], [0.45985, 0.22993, 0.38504], [0.93674, 0.06326, 0.71837], [0.83333, 0.66667, 0.51156], [0.77007, 0.04015, 0.38504], [0.53013, 0.76507, 0.61747], [0.06827, 0.93173, 0.28413], [0.16667, 0.33333, 0.48093], [0.23493, 0.96987, 0.61747]]}, "structure_after_relaxing": {"cell_angstrom": [[6.9736, 0.0164, 0.0078], [-3.4727, 6.0488, -0.0152], [0.0094, -0.0159, 8.6006]], "symbols": ["Al", "Al", "Al", "Al", "Pd", "Pd", "Pd", "Pd", "Al", "Al", "Sn", "Sn", "Pd", "Pd", "Pd", "Pd", "Al", "Al", "Al", "Al", "Pd", "Pd", "Pd", "Zn"], "fractional_positions": [[0.1193, 0.54567, 0.7152], [0.60612, 0.39737, 0.04766], [0.51061, 0.00715, 0.8496], [0.44386, 0.38283, 0.71351], [0.20336, 0.10582, 0.92278], [0.72533, 0.26364, 0.61642], [0.83639, 0.67309, 0.80506], [0.89419, 0.29502, 0.94313], [0.79106, 0.89715, 0.04801], [0.2759, 0.72555, 0.38699], [0.16898, 0.32087, 0.17768], [0.1046, 0.71739, 0.05302], [0.86112, 0.43214, 0.29036], [0.41334, 0.60458, 0.94272], [0.5119, 0.01061, 0.15412], [0.57994, 0.64628, 0.2829], [0.4687, 0.23674, 0.38619], [0.91999, 0.06006, 0.71481], [0.81447, 0.65456, 0.51345], [0.7636, 0.03767, 0.39199], [0.51796, 0.76888, 0.6202], [0.07299, 0.92732, 0.31281], [0.16578, 0.32657, 0.49053], [0.23054, 0.96304, 0.62085]]}, "additives_sites": "One ordered arrangement, the lowest that the learned potential PET-MAD found on relaxing candidates. It also gave the starting volume.", "run_times": ["search of arrangements with the learned potential PET-MAD (24 atoms): 41 s on 16 vCPUs (Intel Xeon).", "r²SCAN relaxation of the cell (24 atoms): 306 s on 16 vCPUs (AMD EPYC).", "r²SCAN relaxation of the cell (24 atoms): 184 s on 60 vCPUs (AMD EPYC).", "r²SCAN bands in the DFT code (24 atoms): 53 s on 60 vCPUs (AMD EPYC)."]}